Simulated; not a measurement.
{"formula": "CuGaO2", "space_group": "R-3m", "property": "relaxed structure and ground state", "method": {"name": "vdW-DF3-opt2", "program": "VASP 6.6.1", "in_general": "The crystal is relaxed with density functional theory in VASP, a plane-wave PAW code, using vdW-DF3-opt2, a nonlocal van der Waals functional, with spin. DFT starts from a learned potential's guess (PET-MAD or PET-OMat) where that lies near the starting structure, and from the starting structure too where the guess goes far. A few collinear magnetic orders are tried wherever a moment survives, and the relaxation keeps the starting symmetry unless such an order lowers it. All this is at 0 K, for perfectly ordered crystals, without zero-point energy, spin–orbit coupling or a Hubbard U. VASP gives the energies, forces and stresses, and our own optimiser moves the atoms and the cell, with the stress corrected for the finite cutoff."}, "structure": {"cell": {"a": 2.993, "c": 17.241}, "sites": [["Cu", "3a", 0, 0, 0], ["Ga", "3b", 0, 0, 0.5], ["O", "6c", 0, 0, 0.1077]], "relaxed_in": "vdW-DF3-opt2", "starting_structure": "a calculated one from the Materials Project", "before_relaxation": {"space_group": "R-3m", "cell": {"a": 2.971, "c": 17.187}, "sites": [["Cu", "3a", 0, 0, 0], ["Ga", "3b", 0, 0, 0.5], ["O", "6c", 0, 0, 0.1078]]}}, "values": {"volume_Å3_per_atom": 11.15, "density_g_per_cm3": 6.15, "formation_energy_eV_per_atom": -1.46, "band_gap_eV": 0.9, "least_direct_gap_eV": 1.62, "magnetic_order": "none"}, "notes_on_the_results": {"notes": ["Relaxed CuGaO₂: space group R-3m, 4 atoms in the primitive cell, 11.15 Å³ per atom, 6.15 g/cm³", "Neighbours: Cu has 2 O at 1.86 Å (180° apart). Ga has 6 O at 2.00 Å [GaO₆ octahedron, angles 83 to 97°]. O has 1 Cu at 1.86 Å and 3 Ga at 2.00 Å. The shortest Cu–Cu distance is 2.99 Å, Ga–Ga 2.99 Å and Cu–Ga 3.35 Å.", "Formation energy: −1.460 eV per atom, from fcc Cu (space group Fm-3m), α-Ga (space group Cmce) and O₂ molecules.", "Magnetism: no moments. No lower state came from starting with parallel or opposed spins.", "Band gap (vdW-DF3-opt2): 0.90 eV, indirect, from a point near k = (0.11, 0.44, 1) to Γ. The least direct gap is 1.62 eV, at Γ. Here k is in the reciprocal axes of the conventional cell."]}, "run_times": {"this_calculation": ["The learned potential PET-MAD, first guess at the structure, which DFT may not use (4 atoms): 10 s on 4 vCPUs (AMD EPYC).", "VASP, vdW-DF3-opt2 single point, 5 runs: from 13 s (4 atoms, 256 k-points, light settings) to 70 s (8 atoms, 128 k-points, spin-polarised, light settings) on 16 vCPUs, summing to 2.5 min.", "The learned potential PET-OMat, finite-difference Hessian to precondition DFT's relaxation (4 atoms): 11 s on 4 vCPUs (AMD EPYC).", "VASP, vdW-DF3-opt2 relaxation (4 atoms, 256 k-points, 3 steps): 56 s on 16 vCPUs (Intel Xeon).", "VASP, vdW-DF3-opt2 single point with band energies (4 atoms, 500 k-points, bands at 341 k-points): 64 s on 16 vCPUs (Intel Xeon).", "Together these used 73 vCPU-minutes."]}}